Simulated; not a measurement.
{"series": "V on C's site in different crystals", "what_changes": "the host, in order of its band gap", "about": "These values are gathered from the members' own records, and the series may have further members that aren't given here. A pair of members is compared in the methods that have both. The methods disagree on it if two put it in opposite orders, each by more than any stated margin, and it's otherwise too close to tell if one is within that margin. Signs are counted likewise. A percentage is null where the mean size is within the margin. Agreement between methods doesn't show that they're right.", "quantities": [{"quantity": "the donor level, at which it stops being positive, in eV below the conduction-band bottom", "methods_and_checks": ["Each member is one guest atom in a supercell at one k-point, corrected for the cell's size, and usually by a larger cell in r²SCAN, which in narrow gaps has four. With VASP its structures were searched for in PBEsol and relaxed in r²SCAN, with rVV10 where that is named. The hybrids HSE06 and DD-RSH-CAM, in our DFT code, start mainly from those and from each other's, and r²SCAN's levels are set against HSE06's band edges, so the three aren't independent. Spin–orbit coupling is left out. Where an element has several sites, members may be on different ones. A value that isn't settled is left out, and the members' own records have further doubts. On 104 measured levels r²SCAN was 14% of the gap off on average, which passed our mark. It missed on 3d metals on a site and in Ge. On 105 measured levels HSE06 was 13% of the gap off on average, which passed our mark. It missed on 3d metals on a site, on interstitials and in Ge. On 98 measured levels DD-RSH-CAM was 16% of the gap off on average, which passed our mark. It missed on 3d metals on a site, on interstitials, in Ge, on single acceptors, on interstitial hydrogen and on 3d metals. The tests of the method as it's run here weren't blind: the calculation, and our rules for which values count, were refined after results on those cases had been seen, though nothing was fitted to them. In earlier blind tests against measurement, all three passed our mark on hydrogen and missed it on single donors, and r²SCAN passed it on 3d metals and missed it on single acceptors. A level in the gap is never negative, so the tally of signs says nothing here."], "members": [{"member": "SiC (F-43m)", "r²SCAN": 0.36, "HSE06": 0.43, "DD-RSH-CAM": 0.47}, {"member": "SiC (P6_3mc)", "r²SCAN": 1.22, "HSE06": 1.33, "DD-RSH-CAM": 1.36}, {"member": "C (Fd-3m)", "r²SCAN": 3.74, "HSE06": 3.99, "DD-RSH-CAM": 4.19}, {"member": "Si2CN4 (Aea2)", "note": "It has no larger supercell.", "r²SCAN": 3.29, "HSE06": 3.58, "DD-RSH-CAM": 5.14}], "agreement": {"margin": 0.05, "all methods": {"on_each_member's_sign": {"agree": 4, "disagree": 0}, "on_each_pair's_order": {"agree": 5, "disagree": 1}}, "HSE06 against r²SCAN": {"on_each_member's_sign": {"agree": 4, "disagree": 0}, "on_each_pair's_order": {"agree": 6, "disagree": 0}, "mean_difference": 0.18, "mean_absolute_difference_as_percent_of_the_mean_size": 8.4, "mean_absolute_difference_in_changes_between_members_as_percent_of_their_mean_size": 6.6}, "DD-RSH-CAM against r²SCAN": {"on_each_member's_sign": {"agree": 4, "disagree": 0}, "on_each_pair's_order": {"agree": 5, "disagree": 1}, "mean_difference": 0.637, "mean_absolute_difference_as_percent_of_the_mean_size": 29.6, "mean_absolute_difference_in_changes_between_members_as_percent_of_their_mean_size": 45.3}}}, {"quantity": "the acceptor level, at which it turns negative, in eV above the valence-band top", "methods_and_checks": ["Each member is one guest atom in a supercell at one k-point, corrected for the cell's size, and usually by a larger cell in r²SCAN, which in narrow gaps has four. With VASP its structures were searched for in PBEsol and relaxed in r²SCAN, with rVV10 where that is named. The hybrids HSE06 and DD-RSH-CAM, in our DFT code, start mainly from those and from each other's, and r²SCAN's levels are set against HSE06's band edges, so the three aren't independent. Spin–orbit coupling is left out. Where an element has several sites, members may be on different ones. A value that isn't settled is left out, and the members' own records have further doubts. On 104 measured levels r²SCAN was 14% of the gap off on average, which passed our mark. It missed on 3d metals on a site and in Ge. On 105 measured levels HSE06 was 13% of the gap off on average, which passed our mark. It missed on 3d metals on a site, on interstitials and in Ge. On 98 measured levels DD-RSH-CAM was 16% of the gap off on average, which passed our mark. It missed on 3d metals on a site, on interstitials, in Ge, on single acceptors, on interstitial hydrogen and on 3d metals. The tests of the method as it's run here weren't blind: the calculation, and our rules for which values count, were refined after results on those cases had been seen, though nothing was fitted to them. In earlier blind tests against measurement, all three passed our mark on hydrogen and missed it on single donors, and r²SCAN passed it on 3d metals and missed it on single acceptors. A level in the gap is never negative, so the tally of signs says nothing here."], "members": [{"member": "SiC (F-43m)", "note": "None was found in each method."}, {"member": "SiC (P6_3mc)", "r²SCAN": 2.83, "HSE06": 2.79, "DD-RSH-CAM": 3.02}, {"member": "C (Fd-3m)", "r²SCAN": 3.09, "HSE06": 3.0, "DD-RSH-CAM": 3.05}, {"member": "Si2CN4 (Aea2)", "note": "It has no larger supercell.", "r²SCAN": 3.78, "HSE06": 3.88, "DD-RSH-CAM": 4.88}], "agreement": {"margin": 0.05, "all methods": {"on_each_member's_sign": {"agree": 3, "disagree": 0}, "on_each_pair's_order": {"agree": 2, "disagree": 0, "too_close_to_tell": 1}}, "HSE06 against r²SCAN": {"on_each_member's_sign": {"agree": 3, "disagree": 0}, "on_each_pair's_order": {"agree": 3, "disagree": 0}, "mean_difference": -0.01, "mean_absolute_difference_as_percent_of_the_mean_size": 2.4, "mean_absolute_difference_in_changes_between_members_as_percent_of_their_mean_size": 20.0}, "DD-RSH-CAM against r²SCAN": {"on_each_member's_sign": {"agree": 3, "disagree": 0}, "on_each_pair's_order": {"agree": 2, "disagree": 0, "too_close_to_tell": 1}, "mean_difference": 0.417, "mean_absolute_difference_as_percent_of_the_mean_size": 13.7, "mean_absolute_difference_in_changes_between_members_as_percent_of_their_mean_size": 120.0}}}, {"quantity": "formation energy from the elements at 0 K, with the Fermi level in mid-gap, in eV", "methods_and_checks": ["The guest comes from its element at 0 K, and any atom that it replaces returns to its own, so no compound limits their chemical potentials. The Fermi level is in the middle of HSE06's gap, and each method has its own lowest charge there. The elements have r²SCAN's structures and magnetic orders in each method, but for weak moments and moves worth under 0.05 eV, and any change that r²SCAN found in a larger supercell is added in each. Unless it's noted otherwise, the r²SCAN and rev-vdW-DF2 values are VASP's, shifted by our DFT code's difference from it on single points in r²SCAN. The HSE06 value comes from the same code and supercells as its levels, with no dispersion forces. The rev-vdW-DF2 value comes from single points in VASP on r²SCAN's structures and spins, at each charge within 0.5 eV of the lowest in r²SCAN. HSE06's and rev-vdW-DF2's formation energies haven't been checked against measurements."], "members": [{"member": "SiC (F-43m)", "note": "HSE06's value rests on elemental V, and a hybrid is poorly suited to a metal with partly filled d bands.", "r²SCAN": 5.96, "HSE06": 5.58, "rev-vdW-DF2": 5.9}, {"member": "SiC (P6_3mc)", "note": "HSE06's value rests on elemental V, and a hybrid is poorly suited to a metal with partly filled d bands.", "r²SCAN": 6.78, "HSE06": 6.29, "rev-vdW-DF2": 6.74}, {"member": "C (Fd-3m)", "note": "HSE06's value rests on elemental V, and a hybrid is poorly suited to a metal with partly filled d bands.", "r²SCAN": 8.56, "HSE06": 8.18, "rev-vdW-DF2": 8.91}, {"member": "Si2CN4 (Aea2)", "note": "HSE06's value rests on elemental V, and a hybrid is poorly suited to a metal with partly filled d bands. It has no larger supercell.", "r²SCAN": 1.28, "HSE06": 1.04, "rev-vdW-DF2": 1.45}], "agreement": {"margin": 0.1, "all methods": {"on_each_member's_sign": {"agree": 4, "disagree": 0}, "on_each_pair's_order": {"agree": 6, "disagree": 0}}, "HSE06 against r²SCAN": {"on_each_member's_sign": {"agree": 4, "disagree": 0}, "on_each_pair's_order": {"agree": 6, "disagree": 0}, "mean_difference": -0.373, "mean_absolute_difference_as_percent_of_the_mean_size": 6.6, "mean_absolute_difference_in_changes_between_members_as_percent_of_their_mean_size": 3.3}, "rev-vdW-DF2 against r²SCAN": {"on_each_member's_sign": {"agree": 4, "disagree": 0}, "on_each_pair's_order": {"agree": 6, "disagree": 0}, "mean_difference": 0.105, "mean_absolute_difference_as_percent_of_the_mean_size": 2.7, "mean_absolute_difference_in_changes_between_members_as_percent_of_their_mean_size": 6.4}}}]}